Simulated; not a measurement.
{"formula": "YCl3", "space_group": "C2/m", "property": "large polarons", "method": {"name": "r²SCAN+rVV10, by Fröhlich's model and Feynman's solution of it, from the band masses, the Born charges and the vibrations at Γ, with the response to a field in r²SCAN", "program": "dft", "known_error": "In our tests on six simple semiconductors and halides, the electrons' coupling lay within 20% of the value that follows from measurements in five (listed by Devreese, arXiv:cond-mat/0004497) and was half of it in CuCl (whose measured phonon we took from memory), and holes, edges of d or f bands and compounds of Pb, Bi or Po weren't tested."}, "notes": ["Masses are in electron masses, at the polar phonons' energy from each band edge, and α is the Fröhlich coupling. The model leaves out short-range forces, which can trap a carrier whatever its α.", "Here k is in the reciprocal vectors of the cell that is given.", "The remaining notes are on the crystal's structure and ground state.", "A real form can lie above another if it is made at high pressure or temperature. DFT can also misrank two forms, as r²SCAN puts rutile above anatase, and hcp Co above bcc.", "The gap of a halide in r²SCAN+rVV10 is typically 25 to 35% too narrow, by our tests."], "caution": "Some of these results are doubtful; see the notes after them.", "structure": {"cell": {"a": 6.855, "b": 11.826, "c": 6.332, "beta": 110.98}, "sites": [["Y", "4g", 0, 0.1663, 0], ["Cl", "4i", 0.22, 0, 0.2527], ["Cl", "8j", 0.2408, 0.178, 0.755]], "relaxed_in": "r²SCAN+rVV10", "starting_structure": "a measured one from the Crystallography Open Database"}, "values": {"electron_frohlich_coupling": null, "electron_polaron_binding_meV": null, "electron_polaron_mass_m_e": null, "hole_frohlich_coupling": 5.41, "hole_polaron_binding_meV": 191, "hole_polaron_mass_m_e": null, "mean_longitudinal_polar_phonon_meV": 32}, "ground_state": {"method": "r²SCAN+rVV10", "program": "dft", "energy_above_hull_meV_per_atom": 29, "magnetic_order": "none"}, "notes_on_the_results": {"notes": ["ε∞ is 2.83 and ε₀ is 5.42, and 1/ε∞ − 1/ε₀, as a mean over directions, is 0.166. The longitudinal polar modes that screen most lie between 14 and 39 meV.", "Electrons, at the zone-boundary point k = (0, 1, 0): the conductivity mass is 1.2, and α uses ⟨√m⟩² = 1.3. Summed over the polar modes, α is 4.03, and with a mean phonon of 32 meV the length √(ħ/2mω) is 9.6 Å. The polaron is bound by 135 meV, and its mass is 3.6. By direction and band, the masses run from about 0.84 to 3.1 or more, so one mass stands for them only roughly. None of these numbers for the electrons counts as a value, since in r²SCAN+rVV10 another valley at a point near k = (0.5, 0.5, −0.5), or a flat stretch of the band, lies within 0.05 eV of their edge, and the model leaves that out.", "Holes, at Γ: the conductivity mass is 1.6, and α uses ⟨√m⟩² = 2.3. Summed over the polar modes, α is 5.41, and with a mean phonon of 33 meV the length √(ħ/2mω) is 7.1 Å. The polaron is bound by 191 meV, and its mass is 53. With the band's anisotropy, the coupling is taken to add to the polaron's mass as α = 8.03 would in a round band. By direction and band, the masses run from about 0.59 to 5.9 or more, so one mass stands for them only roughly. The polaron's mass counts as no value, since at so strong a coupling it rises steeply with any error in α, and the carrier may trap itself.", "The remaining notes are on the crystal's structure and ground state.", "The crystal lies 29 meV per atom above another structure of this formula, one from our own calculations in space group Cmcm."]}, "run_times": {"this_property": ["r²SCAN+rVV10 finite-difference Γ-point phonons with their ground state (8 atoms, 36 k-points): 22 s on 16 vCPUs (AMD EPYC).", "r²SCAN DFPT permittivity and Born charges with their ground state (8 atoms, 36 k-points, further k-points of its own for the field's response): 9 s on 16 vCPUs (AMD EPYC).", "r²SCAN+rVV10 single point with band energies, 2 runs (8 atoms, 36 k-points, bands at 105 k-points): 9 to 12 s each on 16 vCPUs (AMD EPYC).", "r²SCAN+rVV10 single point with band energies, 3 runs (8 atoms, 36 k-points): from 10 s to 11 s (both of those: bands at 42 k-points) on 4 vCPUs (AMD EPYC), summing to 32 s.", "Together these used 16 vCPU-minutes."]}}